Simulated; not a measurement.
{"material": "amorphous Al₃₉Zn₃₇Si₂₄ oxide", "family": "silicate glasses and oxynitrides", "design": {"base": "Al", "second": "Si", "second_percent": 24, "third": "Zn", "third_percent": 37, "fourth": null, "fourth_percent": 0, "nitrogen": 0}, "nominal_atomic_percent": {"Al": 16.02, "O": 58.93, "Si": 9.86, "Zn": 15.2}, "method": "One cell of this glass, which learned potentials quenched from the melt and DFT then relaxed. One cell's values scatter about the glass's. Springs kept the hot anions from pairing. So fast a quench leaves more disorder than a real glass has, and the composition may really crystallise or unmix. VASP then calculated the cells in r²SCAN+rVV10 at one k-point, without spin. A cell counts as relaxed if no force is over 0.15 eV/Å. A learned potential proposes how the ions follow a strain or a field, and directions in which it slides are pinned. That can leave one cell's modulus a fifth too high. The moduli are Voigt's averages, an upper bound. Neighbours are counted within 1.32 times the cation's usual distance to its three nearest anions, and their means are over the cations. The mean bond length averages each kind of bond's median. The formation energy is from the elements' crystals and molecules, whose runs had their own cutoff and k-meshes, with no correction. The electrons' responses are plain r²SCAN's. The spectrum is of independent electrons on a finer mesh, with the empty bands raised by HSE06's shift. Tauc's line is fitted where α is 30,000 to 200,000 per cm, and no gap is given where it ends well below the cells' lowest transitions. The index is at 633 nm, from ε∞ in a finite field, with that spectrum's dispersion.", "check_against_measurements": {"summary": "Against measurements on dense films and bulk glasses of oxides and oxynitrides, this method's mean error, and its root-mean-square error in a change, were: density 1% low and 5% (45 cases); Young's modulus 18% low and 21% (29 cases); index 1% high and 3% (34 cases); dielectric constant κ 3% low and 37% (76 cases); Tauc gap 13% low and 23% (31 cases, and 1 with no value). Over amorphous materials of all sorts, they were 1% high and 2% for 50 bond lengths, and 1% high and 13% for 53 coordination numbers. No formation energy or thermal conductivity was compared.", "properties": {"density": {"bar": "met", "least_change_taken_as_resolved": "12%"}, "Young's modulus": {"bar": "missed, with an error in a change of 21% (23% among films), against a bar of 11% and 64% for predicting no change", "least_change_taken_as_resolved": "26%"}, "refractive index": {"bar": "missed, with an error in a change of 4.1% among films, against a bar of 3.5% and 19% for predicting no change", "least_change_taken_as_resolved": "7%"}, "dielectric constant κ": {"bar": "missed, with an error in a change of 37% (45% among films), against a bar of 15% and 90% for predicting no change", "least_change_taken_as_resolved": "57%"}, "Tauc gap": {"bar": "missed, with an error in a change of 23%, against a bar of 9% and 39% for predicting no change", "least_change_taken_as_resolved": "26%"}, "mean bond length": {"bar": "missed, with an error in a change of 2.7% among films, against a bar of 2% and 22% for predicting no change", "least_change_taken_as_resolved": "4%"}, "mean coordination number": {"bar": "missed, with an error in a change of 13% (15% among films), against a bar of 10% and 69% for predicting no change", "least_change_taken_as_resolved": "17%"}}}, "atoms_in_the_cell": {"Al": 16, "O": 59, "Si": 10, "Zn": 15}, "density_g_per_cm3": 3.679, "youngs_modulus_gpa": 119.164, "mean_coordination": 4.244, "mean_bond_length_angstrom": 1.832, "formation_energy_ev_per_atom": -2.653, "static_dielectric_constant": 7.672, "refractive_index": 1.703, "bulk_modulus_gpa": 105.393, "shear_modulus_gpa": 45.428, "electronic_dielectric_constant": 2.847, "hse06_gap_between_levels_at_gamma_ev": 4.52, "failures": [], "structure_from_the_learned_potential": {"cubic_cell_side_angstrom": 10.6, "positions_angstrom": {"Al": [[10.374, 1.376, 2.611], [6.061, 1.718, 9.077], [6.236, 7.53, 6.427], [1.035, 2.396, 0.12], [5.383, 2.686, 1.853], [4.467, 2.475, 4.52], [2.016, 10.252, 6.4], [4.316, 4.956, 6.392], [9.811, 5.83, 8.621], [2.96, 6.766, 1.961], [1.619, 9.432, 3.299], [1.601, 5.262, 6.37], [10.116, 9.034, 7.904], [4.153, 10.516, 8.792], [10.067, 5.019, 1.022], [2.628, 8.718, 10.043]], "O": [[9.778, 8.636, 6.266], [1.473, 7.721, 2.859], [0.623, 3.687, 5.865], [2.521, 1.974, 0.991], [5.062, 8.53, 5.662], [4.964, 0.998, 1.408], [6.428, 3.407, 8.205], [5.674, 8.358, 0.788], [10.36, 1.431, 0.849], [6.215, 1.174, 7.259], [2.906, 2.402, 5.231], [8.936, 1.891, 3.477], [8.716, 5.315, 7.379], [1.106, 9.737, 7.798], [2.186, 9.305, 4.943], [5.291, 3.461, 5.822], [4.105, 3.165, 2.942], [9.707, 7.674, 9.023], [8.123, 10.364, 1.616], [9.44, 8.254, 1.111], [9.213, 10.482, 8.559], [3.846, 8.677, 8.781], [5.66, 5.94, 6.823], [0.879, 5.748, 8.013], [0.872, 3.952, 0.862], [1.175, 2.283, 9.005], [7.652, 7.347, 5.372], [2.11, 5.43, 2.81], [9.103, 4.973, 10.029], [6.854, 6.77, 2.579], [0.98, 2.275, 3.541], [5.751, 3.714, 0.458], [7.904, 2.623, 5.984], [7.465, 1.837, 10.151], [10.085, 5.948, 2.63], [6.835, 8.238, 7.921], [8.467, 4.473, 4.195], [3.545, 0.129, 7.091], [5.492, 1.069, 4.529], [8.796, 3.852, 1.66], [0.858, 1.034, 6.001], [7.706, 10.061, 5.617], [2.808, 7.217, 0.281], [5.856, 5.947, 9.66], [4.642, 5.895, 1.387], [10.584, 10.18, 2.789], [0.385, 6.374, 0.159], [3.15, 5.965, 5.532], [6.705, 2.876, 2.933], [0.616, 6.157, 5.043], [4.306, 1.726, 9.129], [0.914, 9.013, 10.324], [4.195, 7.664, 2.917], [5.941, 10.449, 9.385], [8.888, 8.6, 3.666], [3.244, 10.334, 10.449], [3.475, 4.545, 10.021], [2.966, 4.326, 7.289], [2.754, 10.352, 2.405]], "Si": [[8.532, 8.71, 5.28], [3.362, 0.613, 1.21], [0.832, 6.271, 3.473], [1.322, 2.377, 5.175], [9.192, 9.341, 2.269], [10.444, 7.863, 10.52], [5.51, 7.256, 1.979], [4.9, 5.036, 10.589], [8.222, 3.345, 3.08], [6.495, 2.711, 6.73]], "Zn": [[8.264, 6.313, 3.686], [9.226, 4.154, 5.942], [7.335, 10.101, 7.766], [2.251, 3.515, 2.384], [8.908, 0.63, 10.423], [6.292, 10.203, 0.754], [0.261, 1.012, 7.985], [7.458, 1.128, 4.638], [5.566, 7.934, 9.386], [4.984, 10.394, 5.812], [7.794, 3.662, 10.528], [1.995, 5.704, 9.677], [3.54, 7.731, 4.887], [3.033, 3.0, 8.612], [6.965, 5.339, 8.162]]}}, "structure_relaxed_by_dft": {"cubic_cell_side_angstrom": 10.598, "positions_angstrom": {"Al": [[10.372, 1.374, 2.607], [6.06, 1.718, 9.078], [6.235, 7.53, 6.429], [1.032, 2.399, 0.119], [5.385, 2.684, 1.848], [4.473, 2.479, 4.512], [2.015, 10.246, 6.404], [4.312, 4.953, 6.38], [9.802, 5.835, 8.614], [2.961, 6.77, 1.96], [1.614, 9.435, 3.298], [1.604, 5.266, 6.369], [10.114, 9.028, 7.909], [4.151, 10.514, 8.789], [10.063, 5.021, 1.025], [2.623, 8.717, 10.034]], "O": [[9.781, 8.625, 6.27], [1.471, 7.726, 2.857], [0.637, 3.69, 5.865], [2.518, 1.972, 0.983], [5.066, 8.538, 5.667], [4.961, 0.998, 1.406], [6.423, 3.4, 8.205], [5.669, 8.362, 0.784], [10.362, 1.422, 0.846], [6.209, 1.168, 7.259], [2.915, 2.4, 5.23], [8.933, 1.888, 3.47], [8.712, 5.312, 7.375], [1.109, 9.727, 7.804], [2.185, 9.307, 4.942], [5.295, 3.462, 5.816], [4.104, 3.167, 2.935], [9.708, 7.671, 9.027], [8.116, 10.365, 1.624], [9.431, 8.25, 1.114], [9.212, 10.476, 8.559], [3.838, 8.674, 8.767], [5.65, 5.943, 6.817], [0.876, 5.757, 8.007], [0.861, 3.943, 0.881], [1.17, 2.301, 9.001], [7.648, 7.34, 5.375], [2.111, 5.437, 2.81], [9.097, 4.988, 10.03], [6.865, 6.785, 2.578], [0.975, 2.27, 3.546], [5.75, 3.709, 0.453], [7.913, 2.611, 5.99], [7.462, 1.834, 10.152], [10.081, 5.948, 2.628], [6.847, 8.223, 7.923], [8.468, 4.47, 4.204], [3.54, 0.135, 7.095], [5.498, 1.073, 4.523], [8.792, 3.859, 1.661], [0.859, 1.032, 6.006], [7.71, 10.055, 5.617], [2.806, 7.22, 0.279], [5.848, 5.946, 9.657], [4.643, 5.9, 1.388], [10.581, 10.177, 2.785], [0.388, 6.368, 0.166], [3.146, 5.961, 5.518], [6.7, 2.887, 2.93], [0.612, 6.158, 5.046], [4.305, 1.724, 9.139], [0.913, 9.012, 10.331], [4.196, 7.666, 2.92], [5.938, 10.443, 9.382], [8.895, 8.589, 3.67], [3.244, 10.329, 10.442], [3.463, 4.542, 10.035], [2.968, 4.334, 7.293], [2.752, 10.35, 2.402]], "Si": [[8.534, 8.7, 5.282], [3.361, 0.611, 1.205], [0.83, 6.277, 3.472], [1.328, 2.374, 5.176], [9.186, 9.338, 2.273], [10.441, 7.857, 10.527], [5.512, 7.26, 1.981], [4.896, 5.033, 10.589], [8.221, 3.347, 3.082], [6.496, 2.706, 6.725]], "Zn": [[8.269, 6.311, 3.687], [9.239, 4.145, 5.949], [7.335, 10.097, 7.776], [2.255, 3.525, 2.372], [8.911, 0.631, 10.416], [6.293, 10.202, 0.759], [0.265, 1.017, 7.989], [7.467, 1.111, 4.628], [5.559, 7.931, 9.379], [4.988, 10.404, 5.82], [7.796, 3.666, 10.522], [2.0, 5.717, 9.66], [3.542, 7.736, 4.892], [3.043, 2.998, 8.607], [6.958, 5.341, 8.157]]}}, "run_times": ["melt and quench on the learned potential PET-MAD-S 1.6 (with VASP's single points, to correct its pressure), 4 runs (100 atoms): 6,218 to 9,581 s each on 4 vCPUs (AMD EPYC).", "r²SCAN+rVV10 relaxation in VASP, 6 runs (97 to 102 atoms): 524 to 2,001 s each on 16 vCPUs (AMD EPYC, Intel Xeon).", "r²SCAN response to a field in VASP, 4 runs (100 to 102 atoms): 1,202 to 1,658 s each on 16 vCPUs (AMD EPYC, Intel Xeon).", "r²SCAN+rVV10 force constants in VASP, 4 runs (100 to 102 atoms): 963 to 1,783 s each on 16 vCPUs (AMD EPYC, Intel Xeon).", "r²SCAN+rVV10 elastic constants in VASP, 5 runs (97 to 102 atoms): 1,878 to 2,167 s each on 16 vCPUs (AMD EPYC, Intel Xeon).", "HSE06 levels in VASP, 4 runs (100 to 102 atoms): 111 to 194 s each on 16 vCPUs (AMD EPYC, Intel Xeon).", "r²SCAN optical spectrum in VASP, 4 runs (100 to 102 atoms): 404 to 962 s each on 16 vCPUs (AMD EPYC).", "melt and quench on the learned potential PET-MAD-S 1.6 (with VASP's single points, to correct its pressure), 2 runs (97 to 102 atoms): 2,617 to 3,135 s each on 16 vCPUs (AMD EPYC).", "r²SCAN+rVV10 elastic constants in VASP, with no result: 2,189 s on 16 vCPUs (AMD EPYC)."]}